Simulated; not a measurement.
{"formula": "RhNbO4", "space_group": "C2/m", "property": "effective masses", "method": {"name": "r²SCAN without spin–orbit coupling or phonons, as the bare bands' conductivity masses, averaged over each edge's carriers at 300 K", "program": "The DFT code and BoltzTraP2 26.3.1", "known_error": "We have no test on the edges of a gap that may lie between d levels, whose masses depend strongly on the functional."}, "notes": ["A carrier's mass is the harmonic mean over directions.", "The distance to the next band is the least at one k-point, among the states within 0.1 eV of the edge.", "Coordinates of k are in the reciprocal axes of the conventional cell.", "The remaining notes are on the crystal's structure and ground state.", "In our tests on compounds of Rh, Ir, Pd, Pt or Au with oxygen or a halogen, the gap in r²SCAN was typically 30 to 50% narrower than HSE06's, which may itself be too wide."], "caution": "Some of these results are doubtful; see the notes after them.", "structure": {"cell": {"a": 12.48, "b": 3.949, "c": 6.67, "beta": 108.1}, "sites": [["Rh", "4i", 0.2044, 0, 0.3182], ["Nb", "4i", 0.1044, 0, 0.7272], ["O", "4i", 0.0523, 0, 0.3614], ["O", "4i", 0.1454, 0, 0.0076], ["O", "4i", 0.2605, 0, 0.6412], ["O", "4i", 0.3662, 0, 0.3058]], "relaxed_in": "r²SCAN", "starting_structure": "a calculated one from the Alexandria database"}, "values": {"electron_mass_mₑ": 0.68, "electron_masses_by_direction_mₑ": {"along b": 0.26, "at 3° from a": 2.5, "at 3° from the normal to the ab plane": 5.0}, "electron_density_of_states_mass_mₑ": 1.4, "effective_density_of_conduction_states_at_300_K_per_cm3": 4.1e+19, "conduction_bottom_at": "zone-boundary point k = (0, 0, 0.5)", "distance_to_the_next_conduction_band_eV": 0.03, "hole_mass_mₑ": 0.67, "hole_masses_by_direction_mₑ": {"along b": 0.26, "at 7° from the normal to the bc plane": 1.8, "at 7° from c": 7.6}, "hole_density_of_states_mass_mₑ": 1.6, "effective_density_of_valence_states_at_300_K_per_cm3": 5.2e+19, "valence_top_at": "zone-boundary point k = (0, 0, 0.5)", "distance_to_the_next_valence_band_eV": 0.33}, "ground_state": {"method": "r²SCAN", "program": "dft", "energy_above_hull_meV_per_atom": 55, "magnetic_order": "none"}, "notes_on_the_results": {"notes": ["The gap of these bands, 1.14 eV, is well under HSE06's with spin–orbit coupling, 2.56, but HSE06 can overstate the gaps of such compounds, so either may be the nearer.", "The remaining notes are on the crystal's structure and ground state.", "The crystal lies 55 meV per atom above another structure of this formula, one from our own calculations in space group P-42_1m."]}, "run_times": {"this_property": ["r²SCAN single point with band energies, 5 runs (12 atoms, 72 k-points): from 6 s (bands at 109 k-points) to 11 s (bands at 320 k-points) on 16 vCPUs (AMD EPYC), summing to 40 s.", "BoltzTraP2, band interpolation and Boltzmann transport (12 atoms, 6 bands, 607 irreducible k-points): 10 s on 4 vCPUs (AMD EPYC).", "Together these used 11 vCPU-minutes."]}}